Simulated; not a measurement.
{"material": "amorphous Ge₃₈S₆₂", "nominal_atomic_percent": {"Ge": 38.0, "S": 62.0}, "how_its_cells_were_made": "A learned potential (a NEP) cooled 6 melts of about 100 atoms (starting temperature 1200 K) at 0.7 K/ps, under 0.3 GPa, and another, PET-MAD, annealed them. VASP, in r²SCAN+rVV10 without spin, then relaxed each glass's atoms and volume at 0 K. The melts were cooled under a load, which was chosen to bring six trial glasses near their measured densities. So fast a quench leaves more disorder than a real glass has, and the composition may really crystallise or unmix.", "cells": 6, "density": {"method": "The volume that VASP's r²SCAN+rVV10 gave after the learned potential's quench.", "known_error": "It was about 4% under the measured density in 32 chalcogenide glasses and films.", "g_per_cm3": 3.0}, "thermal_conductivity": {"method": "Calculated by the harmonic theory of Allen and Feldman, in r²SCAN+rVV10 without spin, by our plane-wave PAW DFT code. That relaxed each cell's atoms again at its volume, to 0.003 eV/Å, and found its force constants by perturbation theory, at 300 eV and Γ. They were interpolated to 4×4×4 wavevectors, with the long-ranged forces of the Born charges. A mode's diffusivity sums its couplings to the others by the heat flux, and we gave that sum's delta function a Gaussian's standard deviation of 0.58 to 0.6 meV, which is four spacings of the lower half of the modes. The modes have Bose–Einstein statistics, and the structure is frozen at every temperature. Anharmonicity, the long free paths of sound waves, any electrons' heat and a film's interfaces are left out.", "known_error": "It usually reads low, and it failed its check on changes. For about 35 chalcogenide glasses and films at room temperature, it gave a median of about 0.75 of the measured value, and 0.6 to 1.15 for eight in ten. Most bulk selenides read about 0.7, as did Ge₂Sb₂Te₅, the best-measured film, while one laboratory's films and two Te-rich glasses mostly read high. It followed the changes among bulk Ge–Ga–Se glasses, but among like tellurides it did worse than assuming none. Other temperatures are unchecked, and many such glasses soften or crystallise below 600 K.", "numerical_tests": "In tests on about ten chalcogenide cells, another k-point moved the value at 300 K by up to 4%, and the recommended 500 eV by about 1% at most. Leaving out the Born charges' forces lowered it by 2 to 6%. VASP's force constants, with our own sum, gave 7% more in one cell. Twice the atoms moved GeSe₂'s by −1 ± 3%.", "at_300_k_w_per_m_k": 0.228, "its_standard_error_over_the_cells": 0.008, "by_cell_at_300_k_w_per_m_k": {"1": 0.221, "2": 0.201, "3": 0.236, "4": 0.258, "5": 0.216, "6": 0.238}, "thermal_diffusivity_at_300_k_mm2_per_s": 0.163, "by_temperature_w_per_m_k": {"100 K": 0.178, "150 K": 0.202, "200 K": 0.216, "250 K": 0.224, "300 K": 0.228, "400 K": 0.234, "500 K": 0.236, "600 K": 0.238}}, "minimum_thermal_conductivity": {"method": "Cahill and Pohl's formula, for comparison, with the speeds of sound from Voigt's averages of VASP's r²SCAN+rVV10 elastic constants. For those a learned potential proposed how the ions follow a strain.", "known_error": "It reads high. For about 35 chalcogenides, the value at 300 K was a median 1.3 times the measured one, and 1.1 to 2.1 for eight in ten. Such cells' Young's moduli average about 14% under the measured ones, so the speeds are probably a little low.", "longitudinal_and_transverse_speeds_km_per_s": [3.03, 1.73], "at_300_k_w_per_m_k": 0.4, "at_high_temperature_w_per_m_k": 0.41}, "thermodynamics": {"method": "Our harmonic sums over the same r²SCAN+rVV10 modes of our DFT code, at constant volume.", "known_error": "They weren't checked against measurements. They leave out anharmonicity, expansion, the glass transition and the configurational entropy.", "heat_capacity_j_per_g_k": {"100 K": 0.273, "150 K": 0.359, "200 K": 0.413, "250 K": 0.447, "300 K": 0.468, "400 K": 0.491, "500 K": 0.503, "600 K": 0.509}, "vibrational_entropy_at_300_k_j_per_k_and_mole_of_atoms": 31.1, "zero_point_energy_mev_per_atom": 40.9}, "vibrations": {"method": "Our sums over the same harmonic r²SCAN+rVV10 modes and Allen–Feldman diffusivities of our DFT code, with the cells pooled. A participation ratio is 1 where all atoms share a mode's energy equally.", "known_error": "They weren't checked against measurements. In four cells of various glasses, VASP's wavenumbers agreed within about 5 cm⁻¹ (root mean square). So small a cell describes the lowest band poorly, and overstates a localised mode's participation ratio.", "columns": ["per cent of the modes", "their mean diffusivity in mm²/s", "per cent of the conductivity at 300 K", "their mean participation ratio at Γ", "per cent of the infrared intensity at Γ, by the Born charges of every cell"], "by_wavenumber_per_cm": {"0 to 50": [7.3, 0.486, 24.3, 0.45, 0.2], "50 to 100": [15.7, 0.29, 31.3, 0.45, 1.7], "100 to 150": [18.8, 0.168, 21.3, 0.43, 5.3], "150 to 200": [11.8, 0.105, 8.2, 0.33, 5.6], "200 to 250": [4.8, 0.03, 0.9, 0.1, 5.6], "250 to 300": [4.4, 0.029, 0.8, 0.08, 10.9], "300 to 350": [11.1, 0.051, 3.1, 0.16, 25.5], "350 to 400": [15.3, 0.085, 6.9, 0.25, 31.5], "400 to 450": [10.4, 0.064, 3.3, 0.18, 13.0], "450 to 500": [0.4, 0.008, 0.0, 0.04, 0.6]}}, "dielectric_response": {"method": "Perturbation theory in r²SCAN+rVV10 by our DFT code, on one shifted k-point, with the ions' part from the harmonic modes at Γ. One soft mode can dominate that part in a cell, so these are medians over every cell.", "known_error": "These weren't checked against measurements, and defect levels in a quenched cell's gap can inflate them. In 99 chalcogenide cells the electronic constant was a median 6% above that of a method in VASP, and the static one 9%.", "electronic_dielectric_constant": 5.33, "static_dielectric_constant": 8.62, "mean_born_charges_e": {"Ge": 2.42, "S": -1.48}}, "run_times": ["r²SCAN+rVV10 relaxation, perturbation theory with a field and Allen–Feldman sums in our DFT code, 6 runs (100 atoms): 509 to 637 s each on 16 vCPUs (AMD EPYC)."]}